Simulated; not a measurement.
{"material": "amorphous Sn₇₄Si₂₆ oxide", "family": "amorphous oxide semiconductors", "design": {"base": "Sn", "second": "Si", "second_percent": 26, "third": null, "third_percent": 0, "fourth": null, "fourth_percent": 0}, "nominal_atomic_percent": {"O": 66.67, "Si": 8.67, "Sn": 24.67}, "method": "One cell of this glass, which learned potentials quenched from the melt and DFT then relaxed. One cell's values scatter about the glass's. Springs kept the hot anions from pairing. So fast a quench leaves more disorder than a real glass has, and the composition may really crystallise or unmix. VASP then calculated the cells in r²SCAN+rVV10 at one k-point, without spin. A cell counts as relaxed if no force is over 0.15 eV/Å. A learned potential proposes how the ions follow a strain or a field, and directions in which it slides are pinned. That can leave one cell's modulus a fifth too high. The moduli are Voigt's averages, an upper bound. Neighbours are counted within 1.32 times the cation's usual distance to its three nearest anions, and their means are over the cations. The mean bond length averages each kind of bond's median. The formation energy is from the elements' crystals and molecules, whose runs had their own cutoff and k-meshes, with no correction. The electrons' responses are plain r²SCAN's. ε∞ is from our DFT code, by perturbation theory on a 3×3×3 mesh, with the cells as VASP had relaxed them. The ions' part of κ is VASP's, with Born charges from a finite field at one k-point. The spectrum is VASP's, of independent electrons on a 3×3×3 mesh, with the empty bands raised by HSE06's shift. Tauc's line is fitted where α is 30,000 to 200,000 per cm, and no gap is given where it ends well below the cells' lowest transitions. The index is at 633 nm, from our DFT code's ε∞, with that spectrum's dispersion.", "check_against_measurements": {"summary": "Against measurements on dense films and bulk glasses of oxides and oxynitrides, this method's mean error, and its root-mean-square error in a change, were: density 1% low and 5% (45 cases); Young's modulus 18% low and 21% (29 cases); index 1% high and 3% (34 cases); dielectric constant κ 3% low and 37% (76 cases); Tauc gap 13% low and 23% (31 cases, and 1 with no value). Over amorphous materials of all sorts, they were 1% high and 2% for 50 bond lengths, and 1% high and 13% for 53 coordination numbers. No formation energy or thermal conductivity was compared. Those cases had ε∞ from VASP's finite field at one k-point, so the index and κ with our DFT code's ε∞ haven't been compared with measurements.", "properties": {"density": {"bar": "met", "least_change_taken_as_resolved": "12%"}, "Young's modulus": {"bar": "missed, with an error in a change of 21% (23% among films), against a bar of 11% and 64% for predicting no change", "least_change_taken_as_resolved": "26%"}, "refractive index": {"bar": "missed, with an error in a change of 4.1% among films, against a bar of 3.5% and 19% for predicting no change", "least_change_taken_as_resolved": "7%"}, "dielectric constant κ": {"bar": "missed, with an error in a change of 37% (45% among films), against a bar of 15% and 90% for predicting no change", "least_change_taken_as_resolved": "57%"}, "mean bond length": {"bar": "missed, with an error in a change of 2.7% among films, against a bar of 2% and 22% for predicting no change", "least_change_taken_as_resolved": "4%"}, "mean coordination number": {"bar": "missed, with an error in a change of 13% (15% among films), against a bar of 10% and 69% for predicting no change", "least_change_taken_as_resolved": "17%"}}}, "atoms_in_the_cell": {"O": 68, "Si": 9, "Sn": 25}, "density_g_per_cm3": 5.41, "youngs_modulus_gpa": 114.593, "mean_coordination": 5.353, "mean_bond_length_angstrom": 1.973, "formation_energy_ev_per_atom": -2.028, "static_dielectric_constant": 11.19, "refractive_index": 1.936, "tauc_gap_ev": 2.892, "bulk_modulus_gpa": 84.136, "shear_modulus_gpa": 45.009, "electronic_dielectric_constant": 3.615, "hse06_gap_between_levels_at_gamma_ev": 2.796, "failures": [], "structure_from_the_learned_potential": {"cubic_cell_side_angstrom": 11.008, "positions_angstrom": {"O": [[6.504, 2.204, 1.68], [9.236, 6.495, 6.504], [7.602, 4.578, 6.057], [5.617, 3.793, 3.685], [10.622, 3.948, 4.62], [1.695, 10.782, 7.839], [6.304, 4.602, 1.189], [7.381, 7.525, 2.459], [9.367, 7.489, 0.871], [4.47, 5.892, 6.246], [1.214, 10.708, 10.396], [9.107, 2.208, 3.428], [9.337, 2.214, 6.121], [9.469, 10.072, 10.101], [9.999, 10.865, 1.784], [8.671, 10.367, 3.797], [0.898, 4.814, 8.967], [5.079, 0.177, 5.689], [9.482, 6.045, 9.337], [4.508, 8.532, 7.065], [5.3, 2.799, 6.489], [6.917, 8.624, 5.986], [8.616, 1.61, 0.417], [3.172, 8.812, 10.258], [8.763, 4.277, 0.279], [2.919, 1.618, 6.213], [3.617, 1.783, 3.579], [0.57, 2.605, 7.506], [2.572, 6.373, 0.183], [3.695, 0.609, 10.332], [1.566, 3.309, 2.585], [9.305, 3.641, 8.435], [6.343, 6.239, 4.544], [0.077, 8.432, 2.547], [0.345, 1.335, 4.702], [5.418, 9.114, 3.805], [6.179, 1.693, 9.881], [2.127, 7.374, 8.052], [2.75, 10.268, 4.199], [4.685, 10.507, 1.724], [4.033, 3.219, 1.538], [9.059, 5.346, 2.949], [3.239, 7.503, 4.757], [0.449, 8.056, 10.423], [4.507, 0.814, 8.064], [4.796, 7.618, 0.978], [6.736, 4.474, 9.378], [0.766, 7.026, 5.406], [5.722, 10.031, 9.626], [2.121, 4.569, 6.628], [7.108, 6.787, 10.666], [9.748, 1.126, 8.548], [2.771, 2.963, 8.744], [8.037, 8.615, 8.64], [6.644, 6.567, 8.072], [0.343, 2.293, 10.383], [7.55, 9.981, 1.449], [10.59, 8.752, 8.088], [9.272, 10.047, 6.241], [9.243, 7.851, 4.35], [0.717, 9.51, 5.357], [1.448, 6.32, 2.944], [6.582, 0.66, 3.806], [0.104, 5.276, 0.932], [2.207, 1.087, 1.457], [4.645, 6.469, 9.665], [7.116, 10.872, 7.385], [2.393, 8.729, 1.874]], "Si": [[3.783, 7.305, 10.776], [5.153, 0.539, 9.51], [9.967, 2.402, 7.586], [2.814, 2.355, 2.288], [5.523, 3.463, 2.145], [6.189, 6.037, 9.562], [10.129, 2.373, 4.655], [4.484, 1.422, 6.575], [1.635, 3.818, 7.941]], "Sn": [[9.154, 8.917, 2.474], [1.508, 8.981, 8.923], [5.181, 7.736, 5.319], [1.048, 7.186, 1.136], [7.377, 10.495, 5.333], [2.024, 1.253, 9.271], [1.663, 0.243, 5.631], [0.259, 4.724, 2.927], [8.341, 6.1, 4.689], [8.954, 10.382, 8.163], [2.886, 10.349, 0.783], [10.286, 8.253, 6.077], [10.342, 0.628, 0.016], [2.473, 6.477, 6.378], [10.514, 4.344, 10.243], [5.96, 8.864, 1.856], [6.178, 9.003, 7.953], [5.629, 4.453, 5.509], [8.271, 5.33, 7.851], [4.579, 0.068, 3.726], [7.207, 3.01, 10.877], [1.674, 8.413, 3.857], [8.114, 0.837, 2.364], [9.473, 7.973, 9.929], [7.968, 5.953, 1.286]]}}, "structure_relaxed_by_dft": {"cubic_cell_side_angstrom": 10.976, "positions_angstrom": {"O": [[6.471, 2.205, 1.655], [9.219, 6.475, 6.496], [7.596, 4.536, 6.044], [5.593, 3.756, 3.69], [10.567, 3.957, 4.656], [1.684, 10.76, 7.808], [6.277, 4.612, 1.198], [7.349, 7.504, 2.453], [9.341, 7.462, 0.881], [4.47, 5.868, 6.252], [1.205, 10.67, 10.365], [9.085, 2.236, 3.387], [9.276, 2.167, 6.093], [9.422, 10.039, 10.095], [9.985, 10.837, 1.787], [8.652, 10.344, 3.798], [0.879, 4.8, 8.881], [5.074, 0.178, 5.679], [9.473, 6.027, 9.312], [4.49, 8.535, 7.03], [5.295, 2.791, 6.5], [6.91, 8.597, 5.966], [8.602, 1.61, 0.407], [3.158, 8.797, 10.231], [8.741, 4.266, 0.272], [2.907, 1.624, 6.19], [3.597, 1.778, 3.571], [0.554, 2.592, 7.436], [2.563, 6.344, 0.184], [3.691, 0.619, 10.324], [1.527, 3.303, 2.613], [9.268, 3.615, 8.407], [6.334, 6.212, 4.534], [0.088, 8.424, 2.544], [0.334, 1.338, 4.671], [5.408, 9.093, 3.792], [6.19, 1.673, 9.824], [2.154, 7.357, 8.03], [2.749, 10.242, 4.192], [4.674, 10.486, 1.711], [3.992, 3.231, 1.543], [9.041, 5.323, 2.942], [3.24, 7.474, 4.735], [0.45, 8.027, 10.4], [4.468, 0.792, 8.053], [4.79, 7.59, 0.969], [6.707, 4.449, 9.347], [0.766, 6.999, 5.401], [5.697, 9.974, 9.62], [2.12, 4.539, 6.548], [7.095, 6.769, 10.615], [9.748, 1.103, 8.524], [2.766, 2.959, 8.688], [8.017, 8.57, 8.611], [6.621, 6.54, 8.025], [0.356, 2.296, 10.346], [7.532, 9.963, 1.446], [10.564, 8.725, 8.071], [9.245, 10.022, 6.233], [9.218, 7.818, 4.331], [0.708, 9.49, 5.335], [1.444, 6.297, 2.956], [6.568, 0.685, 3.794], [0.109, 5.254, 0.937], [2.163, 1.086, 1.464], [4.624, 6.467, 9.615], [7.088, 10.853, 7.385], [2.405, 8.7, 1.876]], "Si": [[3.766, 7.289, 10.739], [5.144, 0.523, 9.49], [9.924, 2.379, 7.552], [2.779, 2.357, 2.292], [5.492, 3.465, 2.139], [6.161, 6.014, 9.519], [10.083, 2.375, 4.641], [4.469, 1.417, 6.569], [1.627, 3.797, 7.866]], "Sn": [[9.133, 8.897, 2.479], [1.501, 8.955, 8.895], [5.174, 7.712, 5.301], [1.045, 7.159, 1.143], [7.356, 10.48, 5.329], [2.036, 1.251, 9.239], [1.648, 0.254, 5.608], [0.231, 4.723, 2.945], [8.328, 6.066, 4.686], [8.924, 10.342, 8.151], [2.87, 10.325, 0.792], [10.258, 8.23, 6.061], [10.326, 0.628, 0.017], [2.473, 6.451, 6.357], [10.504, 4.334, 10.207], [5.944, 8.845, 1.843], [6.16, 8.959, 7.937], [5.622, 4.433, 5.506], [8.257, 5.312, 7.833], [4.573, 0.075, 3.716], [7.193, 2.999, 10.839], [1.679, 8.396, 3.85], [8.093, 0.843, 2.351], [9.447, 7.948, 9.912], [7.934, 5.935, 1.281]]}}, "run_times": ["r²SCAN response to a field in our DFT code, 4 runs (99 to 102 atoms): 27 to 31 s each on one H100."]}